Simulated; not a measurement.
{"formula": "Sr3PbTe4", "space_group": "Pmmm", "property": "effective masses", "method": {"name": "r²SCAN+rVV10 without spin–orbit coupling or phonons, as the bare bands' conductivity masses, averaged over each edge's carriers at 300 K", "program": "The DFT code and BoltzTraP2 26.3.1", "known_error": "Without spin–orbit coupling, masses in compounds of Tl, Pb, Bi, Po or At can be far off, and in our tests on two lead chalcogenides were about four times the measured ones or more."}, "notes": ["A carrier's mass is the harmonic mean over directions.", "The distance to the next band is the least at one k-point, among the states within 0.1 eV of the edge.", "Spin–orbit coupling on its heavy atoms can change the masses markedly.", "Coordinates of k are in the reciprocal axes of the conventional cell.", "The remaining notes are on the crystal's structure and ground state.", "Without spin–orbit coupling, the gap in r²SCAN+rVV10 of a compound of Pb, Bi or Po can be far wider than the real one, as it is in PbTe and Bi₂Te₃.", "With spin–orbit coupling a gap in r²SCAN+rVV10 is usually too narrow, so it needn't be nearer the real one than the gap without."], "caution": "Some of these results are doubtful; see the notes after them.", "structure": {"cell": {"a": 4.687, "b": 6.623, "c": 9.388}, "sites": [["Sr", "1a", 0, 0, 0], ["Sr", "2t", 0.5, 0.5, 0.2515], ["Pb", "1c", 0, 0, 0.5], ["Te", "1e", 0, 0.5, 0], ["Te", "1g", 0, 0.5, 0.5], ["Te", "2s", 0.5, 0, 0.2538]], "relaxed_in": "r²SCAN+rVV10", "starting_structure": "a guess, made by putting other elements into another crystal's structure, and relaxing or resizing it with learned potentials"}, "values": {"electron_mass_mₑ": 0.19, "electron_masses_by_direction_mₑ": {"along b": 0.066, "along a": 1.9, "along c": 18}, "electron_density_of_states_mass_mₑ": 0.89, "effective_density_of_conduction_states_at_300_K_per_cm3": 2.1e+19, "conduction_bottom_at": "zone-boundary point k = (0.5, 0.5, 0)", "distance_to_the_next_conduction_band_eV": 0.84, "hole_mass_mₑ": 0.28, "hole_masses_by_direction_mₑ": {"along b": 0.098, "along a": 3.8, "along c": 4.3}, "hole_density_of_states_mass_mₑ": 1.1, "effective_density_of_valence_states_at_300_K_per_cm3": 2.9e+19, "valence_top_at": "zone-boundary point k = (0.5, 0.5, 0)", "distance_to_the_next_valence_band_eV": 0.03}, "ground_state": {"method": "r²SCAN+rVV10", "program": "dft", "energy_above_hull_meV_per_atom": 12, "magnetic_order": "none"}, "notes_on_the_results": {"notes": ["With spin–orbit coupling the valence top is at Γ, so the holes' masses may differ from these."]}, "run_times": {"this_property": ["r²SCAN+rVV10 single point with band energies (8 atoms, 36 k-points, bands at 45 k-points): 19 s on 4 vCPUs (Intel Xeon).", "r²SCAN+rVV10 single point with band energies, 5 runs (8 atoms, 36 k-points): from 8 s (bands at 242 k-points) to 22 s (bands at 320 k-points) on 16 vCPUs, summing to 62 s.", "BoltzTraP2, band interpolation and Boltzmann transport (8 atoms, 5 bands, 760 irreducible k-points): 24 s on 4 vCPUs (AMD EPYC).", "Together these used 19 vCPU-minutes."]}}